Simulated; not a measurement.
{"formula": "BaSm2CuO5", "space_group": "Pnma", "property": "relaxed structure and ground state", "method": {"name": "r²SCANh", "program": "our DFT code", "in_general": "The crystal is relaxed with density functional theory in our DFT code, a plane-wave PAW code, using r²SCANh, a hybrid of r²SCAN with a tenth of exact exchange, with spin. DFT starts from a learned potential's guess (PET-MAD or PET-OMat) where that lies near the starting structure, and from the starting structure too where the guess goes far. A few collinear magnetic orders are tried wherever a moment survives, and the relaxation keeps the starting symmetry unless such an order lowers it. All this is at 0 K, for perfectly ordered crystals, without zero-point energy, spin–orbit coupling, a Hubbard U or long-range dispersion forces. Here r²SCAN relaxes each crystal first and searches its magnetic orders. r²SCANh then relaxes it again on a coarser k-mesh, and its energy is corrected to the usual mesh by the change that r²SCAN shows between the two. That leaves an error of about 2 meV per atom in an insulator, and up to 20 in a metal. Where both functionals give a crystal no moments and a gap of over 0.15 eV, and r²SCAN shows that the coarser mesh displaces its structure, that is corrected in the same way.", "caveats": ["Holding 4f in the core can leave false steps in formation energy against La and Lu, which keep it in the valence. We haven't measured them in r²SCANh. A frozen 4f shell overstates the lanthanides' contraction. In our r²SCAN tests against measured cells, insulators' volumes were typically 2% too large with Pr or Nd and 1 to 2% too small with Dy to Tm, against 0.5% too large with Y, La or Lu.", "Our PAW files hold the 4f electrons of Sm in the core, as those of a trivalent ion, so its 4f moments and levels are left out unless a method treats that shell by name."]}, "notes": ["Sm is calculated as trivalent, with its 4f electrons held in the core, so their moment and levels are left out. Its PAW file is pslibrary's, regenerated by Quantum ESPRESSO 7.5's atomic code with an added f projector that was set by agreement with VASP.", "Holding 4f in the core can leave false steps in formation energy against La and Lu, which keep it in the valence. We haven't measured them in r²SCANh. A frozen 4f shell overstates the lanthanides' contraction. In our r²SCAN tests against measured cells, insulators' volumes were typically 2% too large with Pr or Nd and 1 to 2% too small with Dy to Tm, against 0.5% too large with Y, La or Lu."], "values": {"volume_Å3_per_atom": 14.36, "density_g_per_cm3": 7.47, "band_gap_eV": 2.95, "least_direct_gap_eV": 3.01, "magnetic_order_without_4f_moments": "antiferromagnetic", "net_spin_moment_without_4f_moments_μB_per_formula_unit": 0.0, "largest_atomic_spin_moment_without_4f_moments_μB": 0.68}, "structure": {"cell": {"a": 12.351, "b": 5.746, "c": 7.284}, "sites": [["Ba", "4c", 0.0936, 0.25, 0.0679], ["Sm", "4c", 0.2116, 0.25, 0.6128], ["Sm", "4c", 0.4258, 0.25, 0.8947], ["Cu", "4c", 0.3394, 0.25, 0.2832], ["O", "4c", 0.4018, 0.25, 0.5746], ["O", "8d", 0.0677, 0.5114, 0.6678], ["O", "8d", 0.2277, 0.0085, 0.3491]], "relaxed_in": "r²SCANh", "starting_structure": "a measured one from the Crystallography Open Database", "before_relaxation": {"space_group": "Pnma", "cell": {"a": 12.405, "b": 5.744, "c": 7.283}, "sites": [["Ba", "4c", 0.0942, 0.25, 0.0679], ["Sm", "4c", 0.211, 0.25, 0.6146], ["Sm", "4c", 0.4261, 0.25, 0.8946], ["Cu", "4c", 0.3408, 0.25, 0.2868], ["O", "4c", 0.405, 0.25, 0.576], ["O", "8d", 0.063, 0.511, 0.668], ["O", "8d", 0.226, 0.006, 0.351]]}}, "measured": ["Measured at an unlisted temperature: a = 12.405 Å, b = 5.744 Å and c = 7.283 Å (Schiffler and Müller-Buschbaum, Zeitschrift für anorganische und allgemeine Chemie, 1986; COD 2002374). The relaxed volume is 0.4% smaller. In the measured cell, the relaxed fractional coordinates put every atom within 0.06 Å of its measured place."], "notes_on_the_results": {"notes": ["Relaxed BaSm₂CuO₅: space group Pnma, 36 atoms in the primitive cell, 14.36 Å³ per atom, 7.47 g/cm³", "Neighbours: Ba has 11 O at 2.59 to 3.29 Å. Sm1 has 7 O at 2.36 to 2.39 Å. Sm2 has 7 O (3 at 2.35, 2 at 2.42 and 2 at 2.43 Å) and 1 Cu at 3.02 Å. Cu has 5 O (2 at 1.98, 2 at 2.01 and 1 at 2.26 Å) and 2 Sm at 2.87 and 3.02 Å [CuO₅ square pyramid]. O1 has 1 Cu at 2.26 Å, 2 Sm at 2.35 and 2.37 Å and 3 Ba (1 at 2.59 and 2 at 2.87 Å). O2 and O3 have 1 Cu at 1.98 to 2.01 Å, 3 Sm at 2.35 to 2.43 Å and 2 Ba at 2.98 to 3.29 Å. The shortest Ba–Cu distance is 3.32 Å, Sm–Sm 3.35 Å, Ba–Sm 3.62 Å and Ba–Ba 3.82 Å.", "Formation energy: −2.951 eV per atom, from bcc Ba (space group Im-3m), rhombohedral Sm (space group R-3m), fcc Cu (space group Fm-3m) and O₂ molecules.", "Magnetism: antiferromagnetic, with no net moment. Spins are parallel out to 5.75 Å, and opposed in all of the Cu–Cu pairs at 5.83 Å and in all at 6.19 Å. The spins form (100) layers 2.2 to 4.0 Å apart, two up and two down. The moments within atomic spheres, whose radii are about 0.4 of each atom's shortest bond and so grow with it, are Cu ±0.68, O2 ±0.08, O3 ±0.08 μB. Sm's 4f moment is left out, since its 4f electrons are held in the core. r²SCAN searched the magnetic orders from 14 collinear starts, and its best with opposed spins was then relaxed in r²SCANh, as were parallel spins. In r²SCANh it lies 5.1 meV per Cu below them. In r²SCAN itself, the best order with opposed spins lies 9.4 meV per Cu below parallel spins.", "r²SCAN had relaxed the crystal to 14.43 Å³ per atom.", "Band gap (r²SCANh): 2.95 eV, indirect, from the zone-boundary point k = (0.5, 0, 0) to a point near k = (0.48, 0.36, 0). The least direct gap is 3.01 eV, at a point near k = (0.48, 0.36, 0). On this structure r²SCAN's gap is 1.56 eV, and its least direct gap is 1.66 eV. Here k is in the reciprocal axes of the conventional cell."]}, "run_times": {"this_calculation": ["The learned potential PET-OMat, first guess at the structure, which DFT may not use (36 atoms): 9 s on 4 vCPUs (Intel Xeon).", "Our DFT code, r²SCAN single point, 12 runs (36 atoms): from 16 s (12 k-points, light settings) to 98 s (16 k-points, spin-polarised) on 4 vCPUs, summing to 8.4 min.", "Our DFT code, r²SCAN single point, 13 runs (spin-polarised): from 12 s (36 atoms, 24 k-points, light settings) to 1.8 min (72 atoms, 8 k-points, light settings) on 16 vCPUs, summing to 8.1 min.", "Our DFT code, r²SCAN relaxation (36 atoms, 40 k-points, spin-polarised, 5 steps): 72 s on 16 vCPUs (Intel Xeon).", "Our DFT code, r²SCANh single point, 4 runs (36 atoms, 18 k-points, spin-polarised): 4.5 to 6.6 min each on 32 vCPUs (AMD EPYC), summing to 23 min.", "Our DFT code, PBEsol+U single point, 4 runs (36 atoms, 6 k-points, spin-polarised): 20 to 33 s each on 4 vCPUs (AMD EPYC), summing to 1.8 min.", "Our DFT code, PBEsol+U search for the lowest filling of the orbitals, 2 runs (36 atoms, 6 k-points, spin-polarised, light settings): 23 s each on 4 vCPUs (AMD EPYC).", "Our DFT code, r²SCANh relaxation, 2 runs (36 atoms, 18 k-points, spin-polarised, 5 steps): 20 to 23 min each on 32 vCPUs.", "Our DFT code, r²SCAN single point with band energies, 3 runs (36 atoms, 105 k-points, spin-polarised): from 2.9 min (bands at 29 k-points) to 4.4 min (bands at 60 k-points) on 16 vCPUs, summing to 11 min.", "Our DFT code, r²SCANh single point with band energies (36 atoms, 18 k-points, bands at 8 k-points, spin-polarised): 9.6 min on 32 vCPUs (AMD EPYC).", "Together these used 46 vCPU-hours."]}}